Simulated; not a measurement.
{"formula": "Mg3Pd2Zn4", "space_group": "C2/m", "property": "relaxed structure and formation energy", "method": {"name": "r²SCAN", "program": "dft", "known_error": "On alloys and other crystals with few anions or none in our tests, it missed measured formation enthalpies by 0.05 eV per atom and volumes by 1.5% on average. Its competing phases and elements may have used any of our builds. Put on one zero, their energies agreed within 0.13 meV per atom in nine of ten, but about one magnetic run in fifty ended in another state."}, "notes": ["A learned potential took the relaxation's first steps, and DFT finished it. No distortion of lower symmetry was looked for, except any that an order of spins or orbitals brings, so the crystal may be unstable against one.", "The hull is built from a list of measured and predicted phases of these elements, in the same method. Most of those were relaxed by a learned potential and then loosely by DFT, which in a few left the potential's cell as it was.", "In our tests the cohesive energies of 22 transition metals missed by 0.4 eV per atom on average, and a compound carries its elements' errors in proportion.", "The states at the Fermi level are averaged over about 0.1 eV.", "A label such as Mg1 counts that element's sites, in the structure's order.", "The formation energy is relative to hcp Mg, fcc Pd (ferromagnetic in r²SCAN, unlike the real metal; the moments lower that metal by about 10 meV per Pd atom) and hcp Zn.", "Our list of phases has no other structure of this formula, so none was compared."], "values": {"formation_energy_eV_per_atom": -0.398, "energy_above_hull_meV_per_atom": 56, "cohesive_energy_eV_per_atom": 2.53, "band_gap_eV": 0.0, "states_at_fermi_level_per_eV_per_atom": 0.26, "unenhanced_sommerfeld_coefficient_mJ_per_K2_per_mol_of_atoms": 0.62, "density_g_per_cm3": 6.24, "volume_Å3_per_atom": 16.19, "magnetic_order": "none", "dimensions_of_bonding": 3, "is_polar": false, "nearest_neighbours_Å": {"Zn–Zn": 2.51, "Pd–Zn": 2.56, "Mg–Pd": 2.64, "Mg–Zn": 2.73}, "neighbours": {"Mg1": "2 Pd at 2.64 Å, 6 Zn (4 at 2.88 and 2 at 2.97 Å) and 4 Mg at 3.14 Å", "Mg2": "7 Zn at 2.73 to 3.09 Å, 4 Pd (1 at 2.86, 2 at 2.93 and 1 at 2.99 Å) and 3 Mg (1 at 2.95 and 2 at 3.14 Å)", "Pd": "6 Zn at 2.56 to 2.73 Å and 5 Mg at 2.64 to 2.99 Å", "Zn1": "2 Zn at 2.51 and 2.67 Å, 3 Pd (2 at 2.56 and 1 at 2.64 Å) and 5 Mg (2 at 2.87, 1 at 2.92 and 2 at 2.99 Å)", "Zn2": "3 Zn (2 at 2.57 and 1 at 2.67 Å), 3 Pd (1 at 2.61 and 2 at 2.73 Å) and 5 Mg at 2.73 to 3.09 Å"}, "shortest_distances_of_other_pairs_Å": {"Pd–Pd": 3.78}, "lowest_mixture_of_other_formulas": [{"formula": "Mg2PdZn3", "space_group": "R-3m", "share_of_atoms": 0.833, "formation_energy_eV_per_atom": -0.409, "structure_is_from": "Alexandria"}, {"formula": "MgPd2Zn", "space_group": "P4/mmm", "share_of_atoms": 0.111, "formation_energy_eV_per_atom": -0.67, "structure_is_from": "OQMD"}, {"formula": "MgPd", "space_group": "Pm-3m", "share_of_atoms": 0.056, "formation_energy_eV_per_atom": -0.717, "structure_is_from": "the Materials Project"}], "energy_above_that_mixture_meV_per_atom": 56}, "structure": {"cell": {"a": 9.547, "b": 4.4, "c": 7.201, "beta": 105.61}, "sites": [["Mg", "2a", 0, 0, 0], ["Mg", "4i", 0.451, 0, 0.6773], ["Pd", "4i", 0.2426, 0, 0.284], ["Zn", "4i", 0.1335, 0, 0.585], ["Zn", "4i", 0.2982, 0, 0.9484]], "relaxed_in": "r²SCAN", "before_relaxation": {"source": "a calculated one from the Alexandria database", "space_group": "C2/m", "cell": {"a": 9.596, "b": 4.456, "c": 7.3, "beta": 105.38}, "sites": [["Mg", "2a", 0, 0, 0], ["Mg", "4i", 0.451, 0, 0.6764], ["Pd", "4i", 0.242, 0, 0.282], ["Zn", "4i", 0.1341, 0, 0.585], ["Zn", "4i", 0.3001, 0, 0.9479]]}}, "notes_on_the_results": {"notes": ["No lower state came from starting with parallel spins."]}, "run_times": {"relaxation_and_ground_state": ["The learned potential PET-MAD, first guess at the structure, which DFT may not use (9 atoms): 14 s on 4 vCPUs (AMD EPYC).", "r²SCAN single point, 2 runs (9 atoms): 12 s (72 k-points, spin-polarised) and 16 s (240 k-points, light settings) on 4 vCPUs (Intel Xeon).", "r²SCAN single point, 3 runs (9 atoms): from 10 s (576 k-points) to 12 s (240 k-points, spin-polarised, light settings) on 16 vCPUs, summing to 33 s.", "r²SCAN relaxation, 2 runs (9 atoms, 5 steps): 10 s (576 k-points) and 16 s (240 k-points) on 16 vCPUs.", "r²SCAN single point with band energies (9 atoms, 384 k-points, bands at 432 k-points): 20 s on 16 vCPUs (Intel Xeon).", "Together these used 24 vCPU-minutes."]}}